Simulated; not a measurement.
{"formula": "HoCo2B2", "space_group": "I4/mmm", "property": "plasma frequency and Fermi velocity", "method": {"name": "r²SCAN", "program": "Our DFT code and BoltzTraP2 26.3.1", "known_error": "In our tests on 28 metals, its plasma frequencies missed the measured ones by 13% in the median and were mostly too high, most of all in the magnets Fe and FeSn, at 1.7 and 2.6 times the measured."}, "notes": ["BoltzTraP2 interpolated the bands from 338 irreducible k-points. The sums over the Fermi surface are at 300 K, without spin–orbit coupling. The plasma frequency is Drude's, unscreened. All electrons are taken to have one mean free path λ, which isn't calculated. Correlations that make electrons heavier are left out.", "The remaining notes are on the crystal's structure and ground state.", "Ho is calculated as trivalent, with its 4f electrons held in the core, so their moment and levels are left out. Its PAW file is pslibrary's, regenerated with an added f projector that was set by agreement with VASP."], "caution": "The crystal's structure or ground state is in some doubt; see the notes after the results.", "structure": {"cell": {"a": 3.523, "c": 9.269}, "sites": [["Ho", "2a", 0, 0, 0], ["Co", "4d", 0, 0.5, 0.25], ["B", "4e", 0, 0, 0.3482]], "relaxed_in": "r²SCAN", "starting_structure": "a calculated one from the Materials Project"}, "values": {"plasma_frequency_eV": 4.47, "rms_fermi_velocity_1e5_m_per_s": 5.6, "resistivity_times_mean_free_path_1e-16_ohm_m2": 14.1, "lowest_plasma_frequency_eV": 3.99, "highest_plasma_frequency_eV": 5.31, "resistivity_times_mean_free_path_along_best_axis_1e-16_ohm_m2": 9.74, "resistivity_times_mean_free_path_along_worst_axis_1e-16_ohm_m2": 18.1}, "ground_state": {"method": "r²SCAN", "program": "our DFT code", "energy_above_hull_meV_per_atom": 0, "magnetic_order_without_4f_moments": "none"}, "notes_on_the_results": {"notes": ["The plasma frequency is 3.99 eV in the ab plane and 5.31 along c, with a root mean square of 4.47. On their own k-mesh, these sums have 0.28 states per eV and atom at the Fermi level.", "The resistivity times λ is 18.1 × 10⁻¹⁶ Ω m² in the ab plane and 9.74 along c, with a harmonic mean of 14.1.", "The remaining notes are on the crystal's structure and ground state.", "Learned potentials relaxed some other structures of this formula and put them higher, and DFT didn't calculate them, so one may still be lower."]}, "run_times": {"this_property": ["Our DFT code, r²SCAN single point with band energies, 3 runs (5 atoms, 864 k-points): from 9 s (bands at 320 k-points) to 14 s (bands at 338 k-points) on 4 vCPUs (AMD EPYC), summing to 34 s.", "BoltzTraP2, band interpolation and Boltzmann transport, 2 runs (5 atoms, 5 bands): 10 s (153 irreducible k-points) and 10 s (338 irreducible k-points) on 4 vCPUs (AMD EPYC).", "Together these used 3.6 vCPU-minutes."]}}